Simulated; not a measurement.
{"material": "Co(0001) on SrO-ended SrTiO₃(001) (cubic perovskite structure)", "family": "metal films on oxides and halides", "design": {"metal": "Co(0001)", "substrate": "SrTiO3(001):SrO"}, "interface": "Co(0001) on SrO-ended SrTiO₃(001) (cubic perovskite structure)", "metal_structure": "hcp", "model": "A clean film on a clean face, at 0 K. It is strained to a common cell with at least six of its atoms to a layer, and never to a smaller one or a multiple of that, even where the two lattices match, so it usually meets the face at many different sites. The work of adhesion is the work to part them, or twice the metal's surface energy if that is less. The contact angle follows from it by the Young–Dupré equation.", "method": "r²SCAN+rVV10 with PAW at 450 eV, in the DFT code. The learned potential PET-MAD searched for the face's reconstruction and the film's placing, and DFT relaxed the lowest that it found, with the ceramic's lower half held and the film's outer layers rigid. There is no dipole correction. Each material's crystal and surface energy, and an insulator's band edges, were calculated once beforehand, and aren't among this design's timed runs.", "check_against_measurements": {"summary": "The work of adhesion was compared with published wetting, mostly read at second hand (Harding 1970, Ogino 1973, Li 1992, Gladkikh 2015, and others). Nearly all is of liquid drops, whose works were divided by 0.78, the median ratio of the liquids' measured tensions to the calculated surface energies. On 46 pairs, changes were 0.73 J/m² off, against 0.84 for predicting none, but changes of substrate alone were no better than predicting none, and Fe, Co and Ni on silica came out about 1 J/m² too low. So the least change is supported only for a change of metal. A single contact angle, fitted to all pairs, does better, at 0.60. Pairs that reacted in the laboratory were left out, though some are allowed here, such as Ti on MgO. The angle was not scored, and the height and the barrier are unchecked. Three pairs that were found later, on Y₂O₃ and BaTiO₃, were missed by 0.4 to 0.6 J/m², and leave those figures nearly as they are. Only 16 of the listed crystals were compared, so the rest are unchecked, as are films of Sb, Bi and compounds.", "properties": {"work of adhesion": {"bar": "missed, with an error in a change of 0.73 J/m² where at most 0.45 was allowed, and 73% of signs right where 80% were needed", "least_change_taken_as_resolved": "0.8 J/m²"}}, "failed": {"a work of adhesion's change between two substrates": "an error in a change of 0.68 J/m², against a bar of 0.45 and 0.60 for predicting no change"}}, "warnings": ["A barrier below about 1 eV may be no barrier at all, since r²SCAN's Fermi level stops near its own conduction edge, which lies up to 0.8 eV below HSE06's.", "The pair was screened for reactions by a potential with no spin, which can miss this metal's.", "There is no Hubbard U, and no spin unless the metal is a magnet, so electrons that pass to the oxide's cations are poorly described."], "work_of_adhesion_J_per_m2": 0.98, "work_to_part_J_per_m2": 0.98, "work_to_part_before_sides_relax_J_per_m2": 1.64, "work_to_part_by_PET_MAD_J_per_m2": 0.89, "contact_angle_degrees": 128, "metal_surface_energy_J_per_m2": 2.55, "ceramic_surface_energy_mean_of_both_faces_J_per_m2": 1.43, "first_layer_above_highest_ceramic_atom_angstrom": 2.46, "first_layer_to_nearest_ceramic_atom": {"Co–Sr": {"least_angstrom": 3.0, "mean_angstrom": 3.21}, "Co–O": {"least_angstrom": 1.96, "mean_angstrom": 2.97}, "Co–Ti": {"least_angstrom": 3.93, "mean_angstrom": 4.74}}, "in_the_top_angstrom_of_a_cell_of_the_bare_face": "1 O and 1 Sr", "area_angstrom2": 75.9, "film_principal_strains": [0.0001, -0.0377], "angle_as_laid_between_film_shortest_in_plane_bond_and_face_shortest_repeat_degrees": 12.5, "k_mesh": [3, 3, 1], "electron_barrier_with_HSE06_edges_eV": 0.66, "ceramic_HSE06_gap_on_its_mesh_eV": 3.36, "barrier_range_over_the_middle_atoms_eV": 0.26, "barrier_definition": "The bulk's HSE06 conduction edge, lined up on the electrostatic potential at the slab's middle atoms, less the slab's r²SCAN+rVV10 Fermi level. The range is the span of those atoms' line-ups. That span is between single sites of a thin, relaxed slab, and isn't the mean's error. In 173 test designs the innermost atoms alone moved the mean by at most about 0.25 eV.", "bulk_HSE06_and_r2SCAN_edges_seconds_on_16_CPUs": 19, "structure_relaxed_by_PET_MAD": {"cell_angstrom": [[3.897, 7.794, 0.0], [-7.794, 3.897, 0.0], [0.0, 0.0, 29.148]], "elements": ["Sr", "Sr", "Sr", "Sr", "Sr", "O", "O", "O", "O", "O", "Ti", "Ti", "Ti", "Ti", "Ti", "O", "O", "O", "O", "O", "O", "O", "O", "O", "O", "Sr", "Sr", "Sr", "Sr", "Sr", "O", "O", "O", "O", "O", "Ti", "Ti", "Ti", "Ti", "Ti", "O", "O", "O", "O", "O", "O", "O", "O", "O", "O", "Sr", "Sr", "Sr", "Sr", "Sr", "O", "O", "O", "O", "O", "Ti", "Ti", "Ti", "Ti", "Ti", "O", "O", "O", "O", "O", "O", "O", "O", "O", "O", "Co", "Co", "Co", "Co", "Co", "Co", "Co", "Co", "Co", "Co", "Co", "Co", "Co", "Co", "Co", "Co", "Co", "Co", "Co", "Co", "Co", "Co", "Co", "Co", "Co", "Co", "Co", "Co", "Co", "Co", "Co", "Co", "Co", "Co", "Co", "Co", "Co", "Co", "Co", "Co", "Co", "Co", "Co", "Co", "Co", "Co", "Co", "Co", "Co", "Co", "Co", "Co", "Co", "Co", "Co", "Co", "Co", "Co", "Co", "Co"], "positions_angstrom": [[-3.908, 3.886, 15.034], [-3.94, 7.764, 15.033], [-3.912, 11.647, 15.085], [0.008, 3.948, 15.094], [0.054, 7.829, 15.04], [-2.049, 2.053, 15.337], [-1.817, 6.049, 15.304], [-2.054, 9.557, 15.297], [-5.742, 5.743, 15.326], [1.928, 5.844, 15.165], [-1.945, 1.974, 13.345], [-1.93, 5.876, 13.329], [-1.971, 9.716, 13.318], [-5.852, 5.827, 13.342], [1.943, 5.846, 13.33], [-0.01, 9.758, 13.303], [-3.881, 5.83, 13.311], [-3.902, 9.73, 13.24], [0.002, 1.952, 13.396], [0.005, 5.859, 13.221], [-1.924, 3.928, 13.346], [-1.949, 7.796, 13.187], [-5.869, 3.868, 13.336], [-5.857, 7.763, 13.291], [1.967, 7.828, 13.293], [-3.896, 3.899, 11.298], [-3.9, 7.794, 11.29], [-0.006, -0.013, 11.3], [-0.0, 3.913, 11.3], [0.002, 7.793, 11.292], [-1.932, 1.985, 11.374], [-1.961, 5.821, 11.338], [-1.941, 9.766, 11.339], [-5.858, 5.814, 11.373], [1.953, 5.846, 11.31], [-1.949, 1.949, 9.406], [-1.949, 5.846, 9.406], [-1.949, 9.743, 9.406], [-5.846, 5.846, 9.406], [1.948, 5.846, 9.406], [-3.897, 1.949, 9.406], [-3.897, 5.846, 9.406], [-3.897, 9.743, 9.406], [0.0, 1.949, 9.406], [0.0, 5.846, 9.406], [-1.949, 3.897, 9.406], [-1.949, 7.794, 9.406], [-5.846, 3.897, 9.406], [1.948, 3.897, 9.406], [1.948, 7.794, 9.406], [-3.884, 3.912, 7.338], [-3.884, 7.809, 7.338], [-7.781, 3.912, 7.338], [0.014, 3.912, 7.338], [0.014, 7.809, 7.338], [-1.96, 1.939, 7.431], [-1.96, 5.836, 7.431], [-1.96, 9.734, 7.431], [-5.857, 5.836, 7.431], [1.937, 5.836, 7.431], [-1.901, 1.997, 5.595], [-1.901, 5.894, 5.595], [-1.901, 9.791, 5.595], [-5.798, 5.894, 5.595], [1.996, 5.894, 5.595], [-0.046, 9.705, 5.501], [-3.943, 5.808, 5.501], [-3.943, 9.705, 5.501], [-0.046, 1.911, 5.501], [-0.046, 5.808, 5.501], [-1.991, 3.857, 5.5], [-1.991, 7.754, 5.5], [-5.888, 3.857, 5.5], [1.906, 3.857, 5.5], [1.906, 7.754, 5.5], [-3.181, 4.841, 17.826], [-3.874, 7.158, 17.831], [-6.181, 7.706, 17.82], [-8.628, 8.152, 17.853], [-2.26, 9.178, 17.173], [-4.606, 9.538, 17.774], [-7.011, 9.974, 17.772], [-1.617, 6.455, 17.196], [-0.716, 10.798, 17.835], [-3.025, 11.379, 17.845], [-5.465, 11.809, 17.825], [-0.074, 8.445, 17.848], [-1.633, 13.312, 17.198], [-3.888, 13.64, 17.804], [-6.15, 13.995, 17.228], [-1.75, 5.314, 19.666], [-2.448, 7.631, 19.571], [-4.838, 8.137, 19.708], [-7.211, 8.644, 19.698], [-0.965, 9.437, 19.724], [-3.268, 9.916, 19.636], [-5.636, 10.455, 19.702], [-7.967, 10.958, 19.677], [0.634, 11.238, 19.664], [-1.709, 11.792, 19.698], [-4.083, 12.278, 19.71], [-6.422, 12.841, 19.66], [-4.077, 5.805, 19.713], [-6.39, 6.286, 19.65], [-4.863, 14.605, 19.709], [-3.046, 4.832, 21.644], [-3.826, 7.17, 21.644], [-6.164, 7.689, 21.644], [-8.502, 8.209, 21.644], [-2.267, 8.988, 21.644], [-4.605, 9.508, 21.644], [-6.943, 10.028, 21.644], [-1.487, 6.65, 21.644], [-0.708, 10.807, 21.644], [-3.046, 11.327, 21.644], [-5.384, 11.846, 21.644], [0.072, 8.469, 21.644], [-1.487, 13.145, 21.644], [-3.826, 13.665, 21.644], [-6.164, 14.184, 21.644], [-1.747, 5.265, 23.648], [-2.526, 7.603, 23.648], [-4.865, 8.122, 23.648], [-7.203, 8.642, 23.648], [-0.968, 9.421, 23.648], [-3.306, 9.941, 23.648], [-5.644, 10.461, 23.648], [-7.982, 10.98, 23.648], [0.591, 11.24, 23.648], [-1.747, 11.76, 23.648], [-4.085, 12.279, 23.648], [-6.424, 12.799, 23.648], [-4.085, 5.784, 23.648], [-6.424, 6.304, 23.648], [-4.865, 14.618, 23.648]]}, "structure_relaxed_by_DFT": {"cell_angstrom": [[3.897, 7.794, 0.0], [-7.794, 3.897, 0.0], [0.0, 0.0, 29.148]], "elements": ["Sr", "Sr", "Sr", "Sr", "Sr", "O", "O", "O", "O", "O", "Ti", "Ti", "Ti", "Ti", "Ti", "O", "O", "O", "O", "O", "O", "O", "O", "O", "O", "Sr", "Sr", "Sr", "Sr", "Sr", "O", "O", "O", "O", "O", "Ti", "Ti", "Ti", "Ti", "Ti", "O", "O", "O", "O", "O", "O", "O", "O", "O", "O", "Sr", "Sr", "Sr", "Sr", "Sr", "O", "O", "O", "O", "O", "Ti", "Ti", "Ti", "Ti", "Ti", "O", "O", "O", "O", "O", "O", "O", "O", "O", "O", "Co", "Co", "Co", "Co", "Co", "Co", "Co", "Co", "Co", "Co", "Co", "Co", "Co", "Co", "Co", "Co", "Co", "Co", "Co", "Co", "Co", "Co", "Co", "Co", "Co", "Co", "Co", "Co", "Co", "Co", "Co", "Co", "Co", "Co", "Co", "Co", "Co", "Co", "Co", "Co", "Co", "Co", "Co", "Co", "Co", "Co", "Co", "Co", "Co", "Co", "Co", "Co", "Co", "Co", "Co", "Co", "Co", "Co", "Co", "Co"], "positions_angstrom": [[-3.896, 3.897, 15.008], [-3.953, 7.763, 14.998], [-3.916, 11.639, 15.078], [0.017, 3.951, 15.09], [0.051, 7.829, 15.02], [-2.053, 2.028, 15.319], [-1.837, 6.018, 15.264], [-2.047, 9.568, 15.268], [-5.733, 5.767, 15.322], [1.955, 5.842, 15.153], [-1.941, 1.968, 13.333], [-1.926, 5.871, 13.316], [-1.966, 9.718, 13.288], [-5.853, 5.828, 13.32], [1.947, 5.848, 13.317], [-0.008, 9.761, 13.289], [-3.887, 5.829, 13.289], [-3.898, 9.728, 13.221], [0.002, 1.947, 13.394], [0.006, 5.86, 13.221], [-1.92, 3.921, 13.328], [-1.948, 7.797, 13.183], [-5.87, 3.872, 13.334], [-5.863, 7.762, 13.275], [1.966, 7.823, 13.278], [-3.889, 3.9, 11.29], [-3.901, 7.792, 11.281], [-0.009, -0.012, 11.29], [-0.001, 3.915, 11.293], [0.006, 7.79, 11.282], [-1.93, 1.981, 11.362], [-1.959, 5.824, 11.327], [-1.936, 9.768, 11.33], [-5.864, 5.808, 11.364], [1.95, 5.845, 11.303], [-1.949, 1.949, 9.406], [-1.949, 5.846, 9.406], [-1.949, 9.743, 9.406], [-5.846, 5.846, 9.406], [1.948, 5.846, 9.406], [-3.897, 1.949, 9.406], [-3.897, 5.846, 9.406], [-3.897, 9.743, 9.406], [0.0, 1.949, 9.406], [0.0, 5.846, 9.406], [-1.949, 3.897, 9.406], [-1.949, 7.794, 9.406], [-5.846, 3.897, 9.406], [1.948, 3.897, 9.406], [1.948, 7.794, 9.406], [-3.884, 3.912, 7.338], [-3.884, 7.809, 7.338], [-7.781, 3.912, 7.338], [0.014, 3.912, 7.338], [0.014, 7.809, 7.338], [-1.96, 1.939, 7.431], [-1.96, 5.836, 7.431], [-1.96, 9.734, 7.431], [-5.857, 5.836, 7.431], [1.937, 5.836, 7.431], [-1.901, 1.997, 5.595], [-1.901, 5.894, 5.595], [-1.901, 9.791, 5.595], [-5.798, 5.894, 5.595], [1.996, 5.894, 5.595], [-0.046, 9.705, 5.501], [-3.943, 5.808, 5.501], [-3.943, 9.705, 5.501], [-0.046, 1.911, 5.501], [-0.046, 5.808, 5.501], [-1.991, 3.857, 5.5], [-1.991, 7.754, 5.5], [-5.888, 3.857, 5.5], [1.906, 3.857, 5.5], [1.906, 7.754, 5.5], [-3.188, 4.848, 17.949], [-3.782, 7.269, 17.954], [-6.203, 7.712, 17.998], [-8.641, 8.104, 18.008], [-2.232, 9.18, 17.176], [-4.586, 9.528, 17.904], [-7.048, 9.999, 17.939], [-1.644, 6.473, 17.259], [-0.669, 10.766, 17.95], [-3.013, 11.402, 17.983], [-5.455, 11.798, 17.988], [-0.125, 8.355, 18.002], [-1.589, 13.282, 17.281], [-3.875, 13.649, 17.967], [-6.176, 14.032, 17.307], [-1.725, 5.344, 19.865], [-2.418, 7.653, 19.764], [-4.813, 8.155, 19.923], [-7.181, 8.625, 19.928], [-0.955, 9.472, 19.909], [-3.242, 9.947, 19.828], [-5.619, 10.451, 19.91], [-7.944, 10.96, 19.907], [0.691, 11.239, 19.865], [-1.662, 11.83, 19.864], [-4.056, 12.266, 19.943], [-6.41, 12.835, 19.845], [-4.063, 5.836, 19.875], [-6.375, 6.295, 19.85], [-4.84, 14.595, 19.919], [-3.064, 4.829, 21.952], [-3.844, 7.167, 21.952], [-6.182, 7.687, 21.952], [-8.52, 8.206, 21.952], [-2.285, 8.986, 21.952], [-4.623, 9.505, 21.952], [-6.962, 10.025, 21.952], [-1.506, 6.647, 21.952], [-0.726, 10.804, 21.952], [-3.064, 11.324, 21.952], [-5.403, 11.844, 21.952], [0.053, 8.466, 21.952], [-1.506, 13.142, 21.952], [-3.844, 13.662, 21.952], [-6.182, 14.182, 21.952], [-1.765, 5.262, 23.955], [-2.545, 7.6, 23.955], [-4.883, 8.12, 23.955], [-7.221, 8.639, 23.955], [-0.986, 9.419, 23.955], [-3.324, 9.938, 23.955], [-5.662, 10.458, 23.955], [-8.001, 10.978, 23.955], [0.573, 11.237, 23.955], [-1.765, 11.757, 23.955], [-4.104, 12.276, 23.955], [-6.442, 12.796, 23.955], [-4.104, 5.781, 23.955], [-6.442, 6.301, 23.955], [-4.883, 14.615, 23.955]]}, "run_times": ["search of a film's placings with PET-MAD (135 atoms): 107 s on 16 vCPUs (AMD EPYC).", "r²SCAN+rVV10 relaxation of a slab (135 atoms): 697 s on 60 vCPUs (AMD EPYC).", "r²SCAN+rVV10 relaxation of a slab, 4 runs (60 to 75 atoms): 48 to 2,956 s each on 16 vCPUs (AMD EPYC).", "r²SCAN+rVV10 levels of a slab (135 atoms): 217 s on 60 vCPUs (AMD EPYC)."]}